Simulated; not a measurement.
{"step": "Ti(CH3CH(CH3)O)2* → Ti(CH3CH(CH3)O)(CH3C(CH3)O)* + H*", "face": "TiN(100)", "about": "Part of a network of reactions for the thermal atomic layer deposition of TiN on itself. The slab was cut from the crystal at rev-vdW-DF2's lattice (a = 4.230 Å), and is 6.4 Å thick, with its lowest 50% of atoms held and N and Ti outermost. In rev-vdW-DF2 it had the lowest surface energy of 6 endings with the film's own formula, of 6 low-index faces that aren't polar, each in its smallest cell. In rev-vdW-DF2's tests of this slab with Cl, CO and an adatom, a finer k-mesh than the energies' moved an energy of adsorption by up to 0.03 eV (1.4%), a wider cell (where the site was the same) by 0.010 eV (0.5%), and more held layers by 0.12 eV (6.2%), where the percentages are of those energies' mean size. Its low work function can bring the program's warning of density in the vacuum, but 7.5 Å more vacuum moved the energies of NH₃, NH₂ and Br by under 0.001 eV (0.1% of their binding). Vibrations are taken on a rigid slab, so by the reduced mass the stretch of a bond to one of its N, other than H's, can be a quarter or more too low.", "method": "Plane-wave PAW DFT in our DFT code. rev-vdW-DF2 made the structures and vibrations, from starts that learned potentials proposed, and r²SCAN+rVV10, optB88-vdW and RPBE are single points on those structures. optB88-vdW is close kin to rev-vdW-DF2, so their agreement shows little, and RPBE has no dispersion, so it binds large fragments too weakly. A star marks what is adsorbed. Each fragment is alone in its cell on a clean face, where a film that grows is crowded and rough. Energies are electronic, with no zero-point energy unless they say so. The slab is Ti48N48, with its lowest 48 atoms held, in a cell of 1.07 nm² by 25 Å, with a dipole correction. Its k-mesh is 2×2 shifted for structures and 3×3 for energies, which are extrapolated from a Gaussian smearing of 0.2 eV. Each energy had a search for lower electronic states. rev-vdW-DF2's also tested for a magnet, and the other methods have spin only where it found one. Wavenumbers are with the slab held still, so by the reduced mass the stretch of a bond to one of its atoms is too low, by up to about half where that atom is much the lighter. Reactants and products are each at their lowest found, and apart, from runs that aren't among those timed here. Atoms count as bonded within 1.22 times the sum of their covalent radii plus 0.1 Å, and hollows of different stacking aren't told apart.", "search": "The learned potential PET-MAD began 18 scans and 40 guesses with the bonds half made, and refined the lowest, which it also tried at 24 other places. Another learned potential climbed from 32 copies of the lowest tops. DFT tried 2 of the lowest paths, and a lower one may exist. Moves between sites and conformers are taken to be faster than the step. One calculator jumped between all these structures, which is the likely cause of any warning on its trajectory's energy.", "known_errors": ["Against 15 barriers of small molecules on Ru, Rh, Ir and NiAl, derived from measurements (three are those of functionals that match molecular beams, one of them RPBE), the mean absolute error was 0.41 eV (46% of the mean size) in rev-vdW-DF2, 0.50 (55%) in r²SCAN+rVV10, 0.35 (39%) in optB88-vdW and 0.16 (18%) in RPBE. On average rev-vdW-DF2 put the 7 from the gas 0.56 eV (77%) too low, the 5 splittings on the surface 0.29 eV (31%) too low and the 3 recombinations 0.28 eV (22%) too high. In rev-vdW-DF2, 29 differences between them of over 0.2 eV (0.87 on average) were 58% off, and 86% had the right sign. So rev-vdW-DF2 missed our pass mark (0.2 eV and 25%, with differences under 50% off and 85% right in sign). RPBE met it. Trends between faces are barely tested. No measured case had a halogen, a precursor or a large ligand, or was on Mo or a silicide.", "In all 26 whole reactions that were checked against tabulated enthalpies (of metal halides, carbonyls and RuO₄), all four methods put the way from the gaseous precursor to the film too far uphill, by a mean 1.6 to 1.9 eV a molecule (47% to 57% of the mean size). Their spread doesn't show this error, and how it's shared among the steps is unknown.", "A random 162 steps were searched again on PET-MAD alone, about three times as hard and from another seed. In rev-vdW-DF2 its top was over 0.1 eV lower (about 14% of a typical barrier) in 24, and that much higher in 11. Only 10 of the lower ones were converged saddles that lead to the products, and those were at most 0.5 eV lower.", "As a test of the program alone, VASP made r²SCAN+rVV10 single points on the same structures for 1099 steps of smaller fragments without spin. Its barriers differed from our DFT code's by a mean 0.004 eV (0.6% of their mean size), and by at most 0.03."], "outcome": "The top is a saddle that was converged on DFT's forces, with a negative curvature along its mode. DFT relaxations from its two sides gave the structures before and after it. Those could stop at 0.05 eV/Å, so either may be a shelf and no true minimum.", "top_above_the_reactants_eV": {"rev-vdW-DF2": 0.78, "r²SCAN+rVV10": 0.79, "optB88-vdW": 0.85, "RPBE": 0.88, "range": "0.10 eV, 12% of their mean size (0.07 eV without RPBE)"}, "reaction_energy_eV": {"rev-vdW-DF2": 1.11, "r²SCAN+rVV10": 0.94, "optB88-vdW": 1.03, "RPBE": 1.38, "range": "0.44 eV, 39% of their mean size (0.17 eV without RPBE)", "signs": "agree"}, "rates": {"about": "By transition-state theory, at kT/h over the highest in free energy of the top and the two sides, with no tunnelling, diffusion or count of equivalent paths. Where two fragments meet, a constant is per site, and is to be multiplied by both coverages. The adsorbate's atoms vibrate harmonically on a rigid slab, with imaginary modes and those under 50 cm⁻¹ raised to that, which understates the entropy of what is loosely bound.", "°C": [200, 300, 400], "forward": {"rev-vdW-DF2_zero_point_change_to_the_top_eV": -0.16, "rev-vdW-DF2_prefactor_over_the_top_at_300_°C_per_s": "1.3e+12", "log10_rate_constant_per_s": {"rev-vdW-DF2": [2.2, 4.1, 5.4], "r²SCAN+rVV10": [4.0, 5.5, 6.6], "optB88-vdW": [3.1, 4.8, 6.0], "RPBE": [-0.6, 1.7, 3.3], "range": [4.6, 3.8, 3.3], "range_without_RPBE": [1.8, 1.4, 1.2]}}, "backward": "In every method its free energy only falls, so it's at the theory's ceiling of kT/h, about 1e13 per s."}, "in_rev-vdW-DF2": {"apart": {"Ti(CH3CH(CH3)O)2*": "Ti to 1 N and 4 Ti; O to 1 Ti (×2)", "Ti(CH3CH(CH3)O)(CH3C(CH3)O)*": "Ti to 1 N and 4 Ti; O to 1 Ti; C to 1 Ti", "H*": "H to 1 Ti"}, "along_the_path": {"before": {"eV_against_the_top_on_the_structures_mesh": -0.76, "parting_C17–H18_Å": 1.11, "bonded": "Ti to 1 N and 4 Ti; O to 1 Ti (×2)"}, "top": {"eV_against_the_top_on_the_structures_mesh": 0.0, "parting_C17–H18_Å": 1.53, "bonded": "Ti to 1 N and 4 Ti; O to 1 Ti (×2)"}, "after": {"eV_against_the_top_on_the_structures_mesh": -0.68, "parting_C17–H18_Å": 2.71, "bonded": "Ti to 1 N and 4 Ti; O to 1 Ti (×2); H to 1 Ti"}}, "at_the_top": {"bonds_to_the_slab_Å": {"Ti1–N(s)": [1.92], "Ti1–Ti(s)": [2.81, 2.9, 2.96, 3.15], "O12–Ti(s)": [2.21], "O23–Ti(s)": [2.13]}, "own_bonds_Å": {"C2–C6": 1.52, "C6–C8": 1.52, "Ti1–O12": 1.92, "C6–O12": 1.42, "Ti1–C17": 2.15, "C13–C17": 1.51, "Ti1–H18": 1.77, "Ti1–C19": 2.67, "C17–C19": 1.52, "Ti1–O23": 2.06, "C17–O23": 1.39}, "bader_charge_e": -0.24, "bader_charges_e": {"Ti1": 1.46, "C2": 0.03, "C6": 0.53, "C8": 0.02, "O12": -1.19, "C13": 0.03, "C17": 0.38, "C19": -0.01, "O23": -1.15}, "work_function_eV": {"clean": 3.17, "with_it": 2.66}, "d_band_centre_of_the_bonded_atoms_when_clean_eV": 0.79, "largest_move_of_a_slab_atom_Å": 0.17, "wavenumbers_cm-1": "913i 7i 55 76 79 99 125 142 149 169 182 194 219 221 263 289 303 325 344 365 415 437 477 489 517 523 773 830 888 902 905 908 957 967 977 1072 1107 1116 1144 1163 1209 1295 1312 1332 1337 1354 1361 1381 1415 1417 1420 1438 1439 1448 1465 1709 2789 2837 2910 2919 2927 2934 2977 2991 3001 3002 3006 3008 3011", "structure_Å": "Ti1 0.00 0.00 1.91; C2 -3.50 -1.39 3.43; H3 -4.37 -1.33 4.09; H4 -3.79 -1.98 2.54; H5 -2.69 -1.94 3.95; C6 -3.01 -0.01 3.02; H7 -3.83 0.49 2.45; C8 -2.67 0.86 4.23; H9 -2.27 1.83 3.89; H10 -3.56 1.05 4.83; H11 -1.92 0.37 4.87; O12 -1.90 -0.13 2.15; C13 3.00 -1.29 3.24; H14 3.82 -0.70 3.69; H15 3.34 -1.72 2.29; H16 2.75 -2.12 3.93; C17 1.80 -0.40 3.03; H18 0.97 -1.43 2.25; C19 1.16 0.13 4.30; H20 1.84 0.85 4.80; H21 0.90 -0.68 5.00; H22 0.24 0.73 4.09; O23 1.95 0.65 2.12; Ti(s) -2.12 -0.23 -0.05; Ti(s) -0.40 2.38 -0.13; Ti(s) 2.17 0.64 0.00; Ti(s) 0.47 -1.95 -0.07; N(s) 0.01 0.21 -0.01"}}, "notes": ["In rev-vdW-DF2, r²SCAN+rVV10, optB88-vdW, RPBE the top lies below the reactants or the products, so the barrier is only the rise to the higher of those."], "run_times": ["a search for a fragment's poses with the learned potential PET-MAD (119 atoms): 966 s on 16 vCPUs (Intel Xeon).", "a search for a step's saddles with the learned potential PET-MAD (119 atoms): 2,450 s on 16 vCPUs (Intel Xeon).", "rev-vdW-DF2 search for a saddle and its ends in our DFT code, with the learned potential PET-MAD choosing the steps, 2 runs (119 atoms): 904 to 1,258 s each on 16 vCPUs (Intel Xeon).", "rev-vdW-DF2 relaxation of a slab in our DFT code (96 atoms): 72 s on 16 vCPUs (Intel Xeon).", "rev-vdW-DF2 single point on a slab in our DFT code, with a search for lower electronic states, 3 runs (96 to 119 atoms): 53 to 582 s each on 16 vCPUs (AMD EPYC, Intel Xeon).", "r²SCAN+rVV10 single point on a slab in our DFT code, with a search for lower electronic states, 2 runs (96 to 119 atoms): 141 to 412 s each on 16 vCPUs (AMD EPYC, Intel Xeon).", "optB88-vdW single point on a slab in our DFT code, with a search for lower electronic states, 2 runs (96 to 119 atoms): 53 to 67 s each on 16 vCPUs (AMD EPYC).", "RPBE single point on a slab in our DFT code, with a search for lower electronic states, 2 runs (96 to 119 atoms): 125 to 157 s each on 16 vCPUs (Intel Xeon).", "searches for saddles and their ends with a learned potential, and not DFT (119 atoms): 22 s on one shared H100.", "rev-vdW-DF2 force constants of an adsorbate by finite differences in our DFT code, 4 runs (119 atoms): 440 to 1,520 s each on 16 vCPUs (AMD EPYC, Intel Xeon)."]}